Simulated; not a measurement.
{"formula": "CaSc2O4", "space_group": "Pnma", "property": "barrier to an ion's migration", "of": {"ion": "O", "charge": -2, "mechanism": "vacancy", "path": "the easiest"}, "method": {"name": "r²SCAN in a supercell, on paths from nudged elastic bands in the learned potential PET-MAD", "program": "The DFT code, with UPET 0.3.1 and ASE 3.30 for the paths", "known_error": "For doubly charged ions in crystals without moments we have compared only four barriers with measurements, which plain r²SCAN missed by 0.1 to 0.3 eV, three of them too low."}, "notes": ["The barrier is the least energy, above the lowest form of one isolated vacancy, at which the hops that were found join into an endless path. The energy to make the vacancy, its binding to other defects, and zero-point motion are left out.", "The supercell has 84 atoms and repeats every 9.4 Å, with the crystal's lattice held. The vacancy is made by removing O²⁻, against a uniform background charge, so no polaron goes with it.", "An element's sites are numbered in the order in which the structure lists them.", "Fixed settings of the search for hops, unless a run says otherwise: BFGS relaxes the defect's forms to 0.015 eV/Å or for 150 steps, whichever comes first. A band starts with 5 to 9 images between its ends, and has springs of 1 eV/Å² and the improved tangent. FIRE moves it to 0.3 eV/Å or for 25 steps, and then, with its top image climbing and looser limits for the others, to 0.04 eV/Å or for 80 steps. A band that passes a resting place is split there. A top image that hasn't settled is then moved on its own, by BFGS. A hop is given up if its ends relax to other places, if over 0.12 eV/Å is left on its top image, or if an atom jumps over 2.2 Å between images. In a larger cell BFGS relaxes each form and saddle to 0.01 eV/Å or for 110 steps, with a saddle kept from moving along its band. Any band still running 120 minutes into the search is stopped, and so is any relaxation at 180 minutes.", "Fixed settings of DFT's correction of a hop: it takes up to 10 quasi-Newton steps, which start from the potential's force constants and move no atom over 0.2 Å. They end once the next is predicted to change the energy by under 0.02 eV, or 0.06 after the last that is allowed, and that change is added. A saddle whose first forces reach 0.15 eV/Å (rms) is also tested by a step off it, if any step is left.", "The remaining notes are on the crystal's structure and ground state.", "The gap in r²SCAN is typically 20 to 30% too narrow, by our tests."], "caution": "Some of these results are doubtful; see the notes after them.", "structure": {"cell": {"a": 9.44, "b": 3.138, "c": 11.095}, "sites": [["Ca", "4c", 0.2443, 0.25, 0.1527], ["Sc", "4c", 0.0701, 0.25, 0.3876], ["Sc", "4c", 0.0802, 0.25, 0.893], ["O", "4c", 0.08, 0.25, 0.5756], ["O", "4c", 0.2923, 0.25, 0.8281], ["O", "4c", 0.3765, 0.25, 0.524], ["O", "4c", 0.4781, 0.25, 0.284]], "relaxed_in": "r²SCAN", "starting_structure": "a measured one from the Crystallography Open Database"}, "values": {"barrier_eV": 0.76, "path_crosses_the_crystal": "along b", "hops_calculated_in_DFT": [{"between": "O1 and O1", "length_Å": 2.75, "saddle_above_the_lowest_form_eV": 0.76}, {"between": "O4 and O1", "length_Å": 2.85, "saddle_above_the_lowest_form_eV": 0.84}], "energy_above_the_lowest_form_eV": {"O4": 0.0, "O1": 0.06, "O3": 0.18}, "neighbours_of_the_moving_ion": {"at_the_limiting_saddle": "2 Sc at 1.93 Å and 4 O at 2.66 to 2.94 Å", "nearest_other_atom_there": "Sc at 2.73 Å", "nearest_Sc_there_had_they_not_moved": "1.62 Å", "nearest_Sc_when_it_is_on_its_lattice_site": "3 at 2.09 to 2.15 Å"}, "by_the_learned_potential_alone": {"barrier_without_size_correction_eV": 0.83, "energies_along_the_limiting_hop_without_size_correction_eV": [0.08, 0.25, 0.61, 0.83, 0.61, 0.26, 0.09], "limiting_hop_bows_by_Å": 0.0}}, "ground_state": {"method": "r²SCAN", "program": "dft", "energy_above_hull_meV_per_atom": 0, "magnetic_order": "none"}, "notes_on_the_results": {"notes": ["The potential's own values and the neighbours at the saddle come from structures that the learned potential PET-MAD relaxed and DFT didn't. The potential was trained on r²SCAN, and has no notion of charge.", "As the potential relaxes it in this supercell, without DFT, the vacancy is lowest at O4. It is 0.08 eV higher at O1, 0.19 eV higher at O3 and 0.85 eV higher at O2.", "For the lowest vacancy, the limiting saddle and the other saddle, DFT's energy is that of a structure which the potential relaxed and DFT didn't, since DFT's forces on it were already small.", "The barrier isn't corrected for the strain between the defect and its periodic copies, which is often worth 0.1 eV. The potential's correction, from a cell of 168 atoms (13.3 Å), wasn't applied, since its energies, on structures that it relaxed and DFT didn't, shift there against each other by up to 0.09 eV, which for an anion's vacancy may come from a change of its charge in the potential, and not from strain.", "On the potential's vacancy and saddle, r²SCAN found forces of 0.07 eV/Å (rms), so small that the energy to be gained by relaxing was only estimated.", "Joining hops into one network in all three directions takes 1.45 eV, by a calculation that rests partly on structures which only the potential relaxed.", "In the supercell the potential has 0.83 eV for the saddle that limits its own easiest path, and on the same structures, with no atom moved, a second potential, PET-OMat, has 1.04 eV.", "The search follows a limited number of forms and hops, and can miss a lower path. Of 18 candidate hops, 9 were followed to a saddle."]}, "run_times": {"this_property": ["The learned potential PET-MAD, relaxations and nudged elastic bands for a vacancy's hops (83 atoms, at least 9 paths, minima and saddles relaxed again with 167 atoms): 5.7 min on 16 vCPUs (AMD EPYC).", "The learned potential PET-MAD, finite-difference Hessian to precondition DFT's steps, 5 runs (83 atoms): 78 s to 1.8 min each on 4 vCPUs (AMD EPYC), summing to 8.0 min.", "r²SCAN single point, 7 runs (83 atoms, 1 k-point, charged cell): 25 to 48 s each on 4 vCPUs, summing to 4.4 min.", "Together these used 2.3 vCPU-hours."]}}